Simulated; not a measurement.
{"formula": "CaLa2RuO6", "space_group": "P2_1/c", "property": "magnetic ground state among collinear orders", "method": {"name": "r²SCAN", "program": "dft", "known_error": "On insulators without a U in our tests, it told rightly whether a magnet has a net moment or is an antiferromagnet in 124 of 135, missed measured ordered moments by 0.4 μB on average, and gave an order to 9 of 22 that really have none. Its competing phases and elements may have used one too. Put on one zero, their energies agreed within 0.13 meV per atom in nine of ten, but about one magnetic run in fifty ended in another state."}, "notes": ["The moments are spins alone, and a site's is that within a sphere whose radius is about 0.4 of its atom's shortest bond. That holds only a third to three quarters of a 4d or 5d ion's spin.", "A label such as O1 counts that element's sites, in the structure's order."], "caution": "Some of these results are doubtful; see the notes after them.", "values": {"magnetic_order": "ferromagnetic", "kind_of_order_is_decided_in_this_method": true, "net_moment_μB_per_formula_unit": 2.0, "magnetisation_T": 0.17, "site_moments_μB": {"Ru": 1.17, "O1": 0.05, "O2": 0.09, "O3": 0.04}, "list_of_orders": [{"order": "parallel spins", "energy_meV_per_magnetic_atom": 0}, {"order": "spins opposed in all of the Ru–Ru pairs at 5.69 Å, none at 5.75 Å and none at 5.90 Å", "energy_meV_per_magnetic_atom": 2.2}, {"order": "spins opposed in none of the Ru–Ru pairs at 5.69 Å, half at 5.75 Å and none at 5.90 Å", "energy_meV_per_magnetic_atom": 3.3}, {"order": "spins opposed in all of the Ru–Ru pairs at 5.69 Å, half at 5.75 Å and none at 5.90 Å", "energy_meV_per_magnetic_atom": 3.6}]}, "structure": {"cell": {"a": 5.694, "b": 5.899, "c": 9.863, "beta": 124.31}, "sites": [["Ca", "2a", 0, 0, 0], ["La", "4e", 0.2669, 0.0605, 0.7516], ["Ru", "2d", 0.5, 0, 0.5], ["O", "4e", 0.1579, 0.0364, 0.2677], ["O", "4e", 0.2638, 0.6811, 0.0503], ["O", "4e", 0.3821, 0.2137, 0.0628]], "relaxed_in": "r²SCAN", "starting_structure": "a calculated one from the Alexandria database"}, "ground_state": {"method": "r²SCAN", "program": "dft", "energy_above_hull_meV_per_atom": 8}, "notes_on_the_results": {"notes": ["By their coarse meshes of k-points, the list's energies can be several meV off.", "This is the lowest state found from nine collinear starts. The list's distances and energies, per Ru, are from rougher runs with fewer k-points, on the structure relaxed from parallel spins. With the full k-points, and relaxed only where that promised a gain, the best other state lies 2.2 meV per Ru higher. The list leaves out further states, from +5.3 up.", "Without a U, the gap in r²SCAN of a compound with moments on an open d shell can be several times too narrow.", "The ground state leaves out spin–orbit coupling, which is strong on Ru, and can change or remove the moments, and with them the order and any gap."]}}